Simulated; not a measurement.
{"material": "amorphous Ta₂O₅ on SiGe", "family": "amorphous insulators on silicon, germanium and other cubic channels", "design": {"channel": "SiGe", "host": "Ta", "guest": null, "share": 0.1, "nitrogen": 0}, "what": "band alignment of amorphous Ta₂O₅ and SiGe(001), as the mean of 10 stacks", "method": "A stack is periodic, with two abrupt interfaces on SiGe(001), and has no native oxide, interlayer, hydrogen or fixed charge. The insulator has just enough extra anions to take the electrons of the faces' cut bonds. The channel is an unstrained, ordered cell of eight atoms, and not a random alloy. The insulator was melted and quenched between the faces by the learned potential PET-MAD, with every mass set to 25 u, under restraints that keep the channel whole, its back bonds free of anions, the anions apart and the film unpolarised. Then r²SCAN relaxed it for up to about eight steps at one k-point, with the channel's inner planes held, and lined up the two sides by the potentials at their atoms. The insulator's edges are medians over 6 cells of the glass alone, which PET-MAD quenched and r²SCAN relaxed. They are from PBE0 with 1/ε∞ of exact exchange, in one snapshot of PET-MAD's zero-point and 300 K vibrations. The channel's edges are HSE06's at r²SCAN's lattice, with the valence edge raised as spin–orbit coupling raises r²SCAN's. The code is our DFT code, but for the channel's lattice and spin–orbit shift and the glass's ε∞, which are VASP's. The optical permittivity is from r²SCAN in VASP.", "check_against_measurements": {"summary": "This method failed its check, against internal photoemission from one group on 12 channels and photoemission from seven groups on silicon. Between channels, a change in the insulator's conduction edge over the channel's valence edge was 0.68 eV off (root mean square), where 0.5 was allowed and predicting no change gives 0.70. A change of insulator was 0.69 eV off for electrons, against 0.64, and 0.87 for holes, against 0.92. Without silica, both were about twice as far off as predicting no change. Against internal photoemission, the conduction edges of insulators other than silica lay 0.5 eV too low on silicon, on average, and 0.5 eV too high on germanium. Barriers for holes were 0.7 eV too high on average, and Al₂O₃'s and HfO₂'s on silicon 0.9 to 2.3 eV too high. Nine of the alloy channels weren't compared, SiGe among them. The channel's gap, which the barrier for electrons subtracts, is unchecked, as are the density, the permittivity and the bonds.", "properties": {}}, "caveats": ["The potential feels no long-range field, and it sets where the ions near the interface end up, and so the interface's dipole. Melting eight pairs again in r²SCAN moved their mean barriers by up to 0.7 eV, and the standard errors leave that out.", "A stack has a gap if r²SCAN gives it over 0.3 eV at its one k-point. The others are averaged in, and the mean is unsound if they are the majority.", "By our own rule, a cell is partly crystallised if its cations' strongest Bragg peak is over half a perfect crystal's. Glassy ones have 0.15 to 0.4 of it, and some lie between.", "The hybrid's gaps of these glasses can miss those of real films by about 2 eV either way. Silica's is 9.9 eV against a measured 8.9 (Afanas'ev and Stesmans, 2000)."], "percent_of_stacks_with_a_gap": 80.0, "channel_gap_ev": 0.881, "values": {"electron_barrier_ev": 0.824, "hole_barrier_ev": 3.975, "insulator_gap_ev": 5.679, "density_g_cm3": 6.855, "optical_permittivity": 3.909}, "standard_errors_of_sampling": {"electron_barrier_ev": 0.146, "hole_barrier_ev": 0.151, "insulator_gap_ev": 0.109, "density_g_cm3": 0.17, "optical_permittivity": 0.118}, "standard_deviation_between_stacks_ev": 0.434, "with_the_glass_edges_from": {"r2scan": {"electron_barrier_ev": 0.102, "hole_barrier_ev": 3.03}, "hse06": {"electron_barrier_ev": 0.481, "hole_barrier_ev": 3.707}, "dielectric_dependent_pbe0_at_rest": {"electron_barrier_ev": 0.866, "hole_barrier_ev": 4.134}}, "partly_crystallised_but_counted_with_the_rest": {"stacks": "0 of 10", "cells_of_the_glass": "0 of 6"}, "definitions": "The barrier for holes is the channel's valence edge less the insulator's, and that for electrons is the insulator's conduction edge less the channel's. By our own rule, the glass's valence edge passes over one filled level for every 20 anions, which in oxides usually puts it 0.2 to 0.7 eV under the highest, and with nitrogen can put it further. Its conduction edge passes over up to as many empty levels that are spread over fewer than ten atoms.", "run_times": ["r²SCAN and HSE06 on the channel's crystal in our DFT code (8 atoms): 40 s on 16 vCPUs (AMD EPYC).", "melt, quench and vibrations of the glass with PET-MAD, 6 runs (98 atoms): 900 to 1,981 s each on 4 vCPUs (AMD EPYC, Intel Xeon).", "r²SCAN relaxation of the glass in our DFT code, 6 runs (98 atoms): 135 to 507 s each on 16 vCPUs (AMD EPYC, Intel Xeon).", "levels of the glass in our DFT code, once with HSE06 and twice with dielectric-dependent PBE0, 6 runs (98 atoms): 205 to 414 s each on 16 vCPUs (AMD EPYC).", "melt and quench of the insulator on the channel with PET-MAD, 10 runs (216 atoms): 1,024 to 3,684 s each on 16 vCPUs (AMD EPYC).", "r²SCAN relaxation of the stack in our DFT code, 10 runs (216 atoms): 202 to 468 s each on 16 vCPUs (AMD EPYC, Intel Xeon)."]}